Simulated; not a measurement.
{"series": "On CuCl₂(001), one Cu atom takes one acac after another", "what_changes": "their number", "about": "These values are gathered from the members' own records, and the series may have further members that aren't given here. A pair of members is compared in the methods that have both. The methods disagree on it if two put it in opposite orders, each by more than any stated margin, and it's otherwise too close to tell if one is within that margin. Signs are counted likewise. A percentage is null where the mean size is within the margin. Agreement between methods doesn't show that they're right.", "quantities": [{"quantity": "the energy to take up the last ligand from its acid, in eV", "methods_and_checks": ["A model of a step in thermal atomic layer etching. Materials and reagents are varied systematically, so this pair needn't be a known or workable etch. Each value is the energy of its equation's right side less the left, so a large positive one is a very unfavourable step. What isn't in square brackets is a gas. Each gas is the one written molecule, though some would condense or form dimers, as those of Al and Ga do strongly. Plane-wave PAW DFT, with no zero-point terms. Learned potentials proposed the structures, r²SCAN+rVV10 converged them, and any other method is a single point on those. RPBE has no dispersion term, so can put a state that dispersion binds, as it does a large adsorbed molecule, far too high. This sort missed our check against the temperatures at which chlorosilanes and TiCl₄ begin to etch fluoride powders, which tests only an order. Over 17 cases, the energy of an atom's whole removal from one flat face in r²SCAN+rVV10 put 28 of 38 like pairs (74%) in the measured order, where the mark was 75% and chance gives 50%. Those cases rest on seven slabs, and no other ligand or sort of surface was tested. With two or more ligands on the atom, one search alone can miss a far lower form. "], "members": [{"member": "1", "note": "[surface] + Hacac → [Cu with 1 acac] + HCl. acac is acetylacetonate. RPBE and rev-vdW-DF2 are less sure here.", "r²SCAN+rVV10": 1.13, "HSE06-D3(BJ)": 1.26, "rev-vdW-DF2": 1.08, "RPBE": 1.2}, {"member": "2", "note": "[Cu with 1 acac] + Hacac → [Cu with 2 acac] + HCl. On the surface CuC₁₀H₁₄O₄ is held as a cation, with a Bader charge of +0.8. With 2 acac, the Cu atom has moved 4.6 Å from its site, and is already partly removed. On the surface the Cu ion changes its valence. In the surface with 2 acac on its Cu atom and 2 Cl fewer, the gap has all but closed in r²SCAN+rVV10, and the methods can differ much over that. acac is acetylacetonate. By a learned potential, the surface with 2 acac on its Cu atom and 2 Cl fewer is metastable by about 0.2 eV. HSE06-D3(BJ), RPBE and rev-vdW-DF2 are less sure here. Its own record lists a doubt.", "r²SCAN+rVV10": 0.41, "HSE06-D3(BJ)": 1.4, "rev-vdW-DF2": -0.16, "RPBE": 0.28}], "agreement": {"margin": 0.03, "all methods but RPBE": {"on_each_member's_sign": {"agree": 1, "disagree": 1}, "on_each_pair's_order": {"agree": 0, "disagree": 1}}, "all methods": {"on_each_member's_sign": {"agree": 1, "disagree": 1}, "on_each_pair's_order": {"agree": 0, "disagree": 1}}, "HSE06-D3(BJ) against r²SCAN+rVV10": {"on_each_member's_sign": {"agree": 2, "disagree": 0}, "on_each_pair's_order": {"agree": 0, "disagree": 1}, "mean_difference": 0.56, "mean_absolute_difference_as_percent_of_the_mean_size": 72.7, "mean_absolute_difference_in_changes_between_members_as_percent_of_their_mean_size": 119.4}, "rev-vdW-DF2 against r²SCAN+rVV10": {"on_each_member's_sign": {"agree": 1, "disagree": 1}, "on_each_pair's_order": {"agree": 1, "disagree": 0}, "mean_difference": -0.31, "mean_absolute_difference_as_percent_of_the_mean_size": 40.3, "mean_absolute_difference_in_changes_between_members_as_percent_of_their_mean_size": 72.2}, "RPBE against r²SCAN+rVV10": {"on_each_member's_sign": {"agree": 2, "disagree": 0}, "on_each_pair's_order": {"agree": 1, "disagree": 0}, "mean_difference": -0.03, "mean_absolute_difference_as_percent_of_the_mean_size": 13.0, "mean_absolute_difference_in_changes_between_members_as_percent_of_their_mean_size": 27.8}}}, {"quantity": "the energy for the atom to leave with its ligands, in eV", "methods_and_checks": ["A model of a step in thermal atomic layer etching. Materials and reagents are varied systematically, so this pair needn't be a known or workable etch. Each value is the energy of its equation's right side less the left, so a large positive one is a very unfavourable step. What isn't in square brackets is a gas. Each gas is the one written molecule, though some would condense or form dimers, as those of Al and Ga do strongly. Plane-wave PAW DFT, with no zero-point terms. Learned potentials proposed the structures, r²SCAN+rVV10 converged them, and any other method is a single point on those. RPBE has no dispersion term, so can put a state that dispersion binds, as it does a large adsorbed molecule, far too high. This sort missed our check against the temperatures at which chlorosilanes and TiCl₄ begin to etch fluoride powders, which tests only an order. Over 17 cases, the energy of an atom's whole removal from one flat face in r²SCAN+rVV10 put 28 of 38 like pairs (74%) in the measured order, where the mark was 75% and chance gives 50%. Those cases rest on seven slabs, and no other ligand or sort of surface was tested. With two or more ligands on the atom, one search alone can miss a far lower form. "], "members": [{"member": "1", "note": "[Cu with 1 acac] → [vacancy] + CuCl(acac). HSE06-D3(BJ), RPBE and rev-vdW-DF2 are less sure here.", "r²SCAN+rVV10": 1.96, "HSE06-D3(BJ)": 2.01, "rev-vdW-DF2": 1.46, "RPBE": -0.07}, {"member": "2", "note": "[Cu with 2 acac] → [vacancy] + Cu(acac)₂. On the surface CuC₁₀H₁₄O₄ is held as a cation, with a Bader charge of +0.8. With 2 acac, the Cu atom has moved 4.6 Å from its site, and is already partly removed. On the surface the Cu ion changes its valence. In the surface with 2 acac on its Cu atom and 2 Cl fewer, the gap has all but closed in r²SCAN+rVV10, and the methods can differ much over that. By a learned potential, the surface with 2 acac on its Cu atom and 2 Cl fewer is metastable by about 0.2 eV. HSE06-D3(BJ), RPBE and rev-vdW-DF2 are less sure here. Its own record lists a doubt.", "r²SCAN+rVV10": 1.56, "HSE06-D3(BJ)": 0.69, "rev-vdW-DF2": 1.78, "RPBE": -0.03}], "agreement": {"margin": 0.03, "all methods but RPBE": {"on_each_member's_sign": {"agree": 2, "disagree": 0}, "on_each_pair's_order": {"agree": 0, "disagree": 1}}, "all methods": {"on_each_member's_sign": {"agree": 0, "disagree": 1, "too_close_to_tell": 1}, "on_each_pair's_order": {"agree": 0, "disagree": 1}}, "HSE06-D3(BJ) against r²SCAN+rVV10": {"on_each_member's_sign": {"agree": 2, "disagree": 0}, "on_each_pair's_order": {"agree": 1, "disagree": 0}, "mean_difference": -0.41, "mean_absolute_difference_as_percent_of_the_mean_size": 26.1, "mean_absolute_difference_in_changes_between_members_as_percent_of_their_mean_size": 230.0}, "rev-vdW-DF2 against r²SCAN+rVV10": {"on_each_member's_sign": {"agree": 2, "disagree": 0}, "on_each_pair's_order": {"agree": 0, "disagree": 1}, "mean_difference": -0.14, "mean_absolute_difference_as_percent_of_the_mean_size": 20.5, "mean_absolute_difference_in_changes_between_members_as_percent_of_their_mean_size": 180.0}, "RPBE against r²SCAN+rVV10": {"on_each_member's_sign": {"agree": 0, "disagree": 1, "too_close_to_tell": 1}, "on_each_pair's_order": {"agree": 0, "disagree": 1}, "mean_difference": -1.81, "mean_absolute_difference_as_percent_of_the_mean_size": 102.8, "mean_absolute_difference_in_changes_between_members_as_percent_of_their_mean_size": 110.0}}}, {"quantity": "the energy of the whole removal from this site, in eV", "methods_and_checks": ["A model of a step in thermal atomic layer etching. Materials and reagents are varied systematically, so this pair needn't be a known or workable etch. Each value is the energy of its equation's right side less the left, so a large positive one is a very unfavourable step. What isn't in square brackets is a gas. Each gas is the one written molecule, though some would condense or form dimers, as those of Al and Ga do strongly. Plane-wave PAW DFT, with no zero-point terms. Learned potentials proposed the structures, r²SCAN+rVV10 converged them, and any other method is a single point on those. RPBE has no dispersion term, so can put a state that dispersion binds, as it does a large adsorbed molecule, far too high. This sort missed our check against the temperatures at which chlorosilanes and TiCl₄ begin to etch fluoride powders, which tests only an order. Over 17 cases, the energy of an atom's whole removal from one flat face in r²SCAN+rVV10 put 28 of 38 like pairs (74%) in the measured order, where the mark was 75% and chance gives 50%. Those cases rest on seven slabs, and no other ligand or sort of surface was tested. With two or more ligands on the atom, one search alone can miss a far lower form. "], "members": [{"member": "1", "note": "[surface] + Hacac → [vacancy] + CuCl(acac) + HCl. HSE06-D3(BJ), RPBE and rev-vdW-DF2 are less sure here.", "r²SCAN+rVV10": 3.09, "HSE06-D3(BJ)": 3.27, "rev-vdW-DF2": 2.53, "RPBE": 1.13}, {"member": "2", "note": "[surface] + 2 Hacac → [vacancy] + Cu(acac)₂ + 2 HCl. HSE06-D3(BJ), RPBE and rev-vdW-DF2 are less sure here. Its own record lists a doubt.", "r²SCAN+rVV10": 3.1, "HSE06-D3(BJ)": 3.35, "rev-vdW-DF2": 2.69, "RPBE": 1.45}], "agreement": {"margin": 0.03, "all methods but RPBE": {"on_each_member's_sign": {"agree": 2, "disagree": 0}, "on_each_pair's_order": {"agree": 0, "disagree": 0, "too_close_to_tell": 1}}, "all methods": {"on_each_member's_sign": {"agree": 2, "disagree": 0}, "on_each_pair's_order": {"agree": 0, "disagree": 0, "too_close_to_tell": 1}}, "HSE06-D3(BJ) against r²SCAN+rVV10": {"on_each_member's_sign": {"agree": 2, "disagree": 0}, "on_each_pair's_order": {"agree": 0, "disagree": 0, "too_close_to_tell": 1}, "mean_difference": 0.215, "mean_absolute_difference_as_percent_of_the_mean_size": 6.9, "mean_absolute_difference_in_changes_between_members_as_percent_of_their_mean_size": null}, "rev-vdW-DF2 against r²SCAN+rVV10": {"on_each_member's_sign": {"agree": 2, "disagree": 0}, "on_each_pair's_order": {"agree": 0, "disagree": 0, "too_close_to_tell": 1}, "mean_difference": -0.485, "mean_absolute_difference_as_percent_of_the_mean_size": 15.7, "mean_absolute_difference_in_changes_between_members_as_percent_of_their_mean_size": null}, "RPBE against r²SCAN+rVV10": {"on_each_member's_sign": {"agree": 2, "disagree": 0}, "on_each_pair's_order": {"agree": 0, "disagree": 0, "too_close_to_tell": 1}, "mean_difference": -1.81, "mean_absolute_difference_as_percent_of_the_mean_size": 58.3, "mean_absolute_difference_in_changes_between_members_as_percent_of_their_mean_size": null}}}, {"quantity": "the energy of the whole removal from the bulk crystal, in eV", "methods_and_checks": ["A model of a step in thermal atomic layer etching. Materials and reagents are varied systematically, so this pair needn't be a known or workable etch. Each value is the energy of its equation's right side less the left, so a large positive one is a very unfavourable step. What isn't in square brackets is a gas. Each gas is the one written molecule, though some would condense or form dimers, as those of Al and Ga do strongly. Plane-wave PAW DFT, with no zero-point terms. Learned potentials proposed the structures, r²SCAN+rVV10 converged them, and any other method is a single point on those. RPBE has no dispersion term, so can put a state that dispersion binds, as it does a large adsorbed molecule, far too high. This sort missed our check against the temperatures at which chlorosilanes and TiCl₄ begin to etch fluoride powders, which tests only an order. Over 17 cases, the energy of an atom's whole removal from one flat face in r²SCAN+rVV10 put 28 of 38 like pairs (74%) in the measured order, where the mark was 75% and chance gives 50%. Those cases rest on seven slabs, and no other ligand or sort of surface was tested. With two or more ligands on the atom, one search alone can miss a far lower form. "], "members": [{"member": "1", "note": "[Cu's share of the crystal] + Hacac → CuCl(acac) + HCl.", "r²SCAN+rVV10": 1.53, "HSE06-D3(BJ)": 1.67, "rev-vdW-DF2": 1.31, "RPBE": 0.4}, {"member": "2", "note": "[Cu's share of the crystal] + 2 Hacac → Cu(acac)₂ + 2 HCl. Its own record lists a doubt.", "r²SCAN+rVV10": 1.55, "HSE06-D3(BJ)": 1.75, "rev-vdW-DF2": 1.47, "RPBE": 0.73}], "agreement": {"margin": 0.03, "all methods but RPBE": {"on_each_member's_sign": {"agree": 2, "disagree": 0}, "on_each_pair's_order": {"agree": 0, "disagree": 0, "too_close_to_tell": 1}}, "all methods": {"on_each_member's_sign": {"agree": 2, "disagree": 0}, "on_each_pair's_order": {"agree": 0, "disagree": 0, "too_close_to_tell": 1}}, "HSE06-D3(BJ) against r²SCAN+rVV10": {"on_each_member's_sign": {"agree": 2, "disagree": 0}, "on_each_pair's_order": {"agree": 0, "disagree": 0, "too_close_to_tell": 1}, "mean_difference": 0.17, "mean_absolute_difference_as_percent_of_the_mean_size": 11.0, "mean_absolute_difference_in_changes_between_members_as_percent_of_their_mean_size": null}, "rev-vdW-DF2 against r²SCAN+rVV10": {"on_each_member's_sign": {"agree": 2, "disagree": 0}, "on_each_pair's_order": {"agree": 0, "disagree": 0, "too_close_to_tell": 1}, "mean_difference": -0.15, "mean_absolute_difference_as_percent_of_the_mean_size": 9.7, "mean_absolute_difference_in_changes_between_members_as_percent_of_their_mean_size": null}, "RPBE against r²SCAN+rVV10": {"on_each_member's_sign": {"agree": 2, "disagree": 0}, "on_each_pair's_order": {"agree": 0, "disagree": 0, "too_close_to_tell": 1}, "mean_difference": -0.975, "mean_absolute_difference_as_percent_of_the_mean_size": 63.3, "mean_absolute_difference_in_changes_between_members_as_percent_of_their_mean_size": null}}}]}